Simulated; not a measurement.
{"formula": "HgZn(SeCN)4", "space_group": "I-4", "property": "spin–orbit splittings at the band edges", "method": {"name": "r²SCAN with spin–orbit coupling", "program": "dft", "known_error": "In our tests on 11 semiconductors with no atom heavier than tellurium, r²SCAN's split-off energies were typically 5% under the measured ones (in Carrier and Wei, arXiv:cond-mat/0403409), while its gaps are usually too narrow, and its spin splittings have had only one test against measurement (Sakano et al., arXiv:1205.3005)."}, "notes": ["The bands, and so the gap, were made self-consistent with spin–orbit coupling, with no atom moved.", "Coordinates of k are in the reciprocal axes of the conventional cell.", "The remaining notes are on the crystal's structure and ground state.", "The gap in r²SCAN is typically 20 to 30% too narrow, by our tests."], "values": {"r²SCAN_gap_without_the_coupling_eV": 2.63, "r²SCAN_gap_with_the_coupling_eV": 2.61, "valence_top_at": "near k = (0.06, 0.46, 0.48)", "conduction_bottom_at": "Γ", "valence_spin_splitting_meV": 6, "valence_spin_splitting_coefficient_α_eV_Å": 0.07, "conduction_spin_splitting_meV": 0, "conduction_spin_splitting_coefficient_α_eV_Å": "under 0.05"}, "structure": {"cell": {"a": 11.3, "c": 4.882}, "sites": [["Hg", "2a", 0, 0, 0], ["Zn", "2c", 0, 0.5, 0.25], ["C", "8g", 0.0693, 0.2839, 0.8912], ["N", "8g", 0.0414, 0.3653, 0.0213], ["Se", "8g", 0.1152, 0.1601, 0.6865]], "relaxed_in": "r²SCAN", "starting_structure": "a measured one from the Crystallography Open Database"}, "ground_state": {"method": "r²SCAN", "program": "dft", "energy_above_hull_meV_per_atom": 345, "magnetic_order": "none"}, "notes_on_the_results": {"notes": ["Without the coupling, neither edge is a threefold level that lies clear of the other bands, so no split-off energy is given.", "Spins at the valence edge: the band's two branches lie 6.2 meV apart. The edge lies 0.050 Å⁻¹ from the zone-boundary point k = (0.5, 0, 0.5), where time reversal makes them meet, and 1.6 meV higher than the band there. Near that point they part by 2αk, with a linear coefficient α of 0.07 eV Å roughly along [0 1 3], under 0.05 roughly along [1 −3 3], and next to nothing at right angles to both. The spins mix Rashba's pattern with a radial one. Their component along any one axis makes up at most 73% of their squared length, with each direction of k weighted by its splitting squared. The points that are equivalent to it, or nearly, have other axes, and over them all the share is 48%. Rashba's pattern makes up 74% of the spins' squared length, with the same weights.", "Spins at the conduction edge: the band's two branches lie within 1 meV of each other. Near Γ they have no splitting that is linear in k, or one with a coefficient under 0.05 eV Å. The fit gives about 0.028, which is too small to be resolved here."]}, "run_times": {"this_property": ["r²SCAN+SOC single point with band energies (14 atoms, 45 k-points, with a search for the band edges over many further k-points): 39 s on 16 vCPUs (AMD EPYC)."]}}